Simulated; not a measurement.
{"formula": "SnGe3S4", "space_group": "Pm", "property": "Pockels effect", "method": {"name": "r²SCAN perturbation theory for χ⁽²⁾, the Raman tensors and the Born charges, and r²SCAN+rVV10 finite displacements for the vibrations at Γ, in a clamped cell at 0 K and at low optical frequency", "program": "The DFT code, with our own scripts for combining those by Veithen, Gonze and Ghosez's formula", "known_error": "In our tests on three crystals whose gaps in r²SCAN are under 1.5 eV, CdSe's r was 0.9 times the measured one, GaAs's 1.4 times, and CuCl's had the wrong sign."}, "notes": ["r is in Voigt's notation, with x, y and z along a, b and c. Symmetry gives the entries that aren't listed, and all change sign in the inverted crystal.", "Each largest value is over all polarisations of the light and directions of the field. The field's sense, which isn't given, is the one that makes r positive, and its parts' signs follow that.", "A field E changes the refractive index n by −n³rE/2.", "The electrons' and the ions' parts are given for the six largest entries only.", "Where a cation has a lone pair, as Pb, Bi and Sn can, r²SCAN can greatly overstate the polar distortion, as it did in PbTiO₃ and Sn₂P₂S₆.", "The values leave out spin–orbit coupling.", "The remaining notes are on the crystal's structure and ground state.", "The gap in r²SCAN+rVV10 is typically 20 to 30% too narrow, by our tests."], "structure": {"cell": {"a": 4.435, "b": 3.693, "c": 10.702, "beta": 90.09}, "sites": [["Sn", "1a", 0, 0, 0], ["Ge", "1a", 0.2444, 0, 0.5053], ["Ge", "1b", 0.5161, 0.5, 0.2643], ["Ge", "1b", 0.7485, 0.5, 0.7528], ["S", "1a", 0.3933, 0, 0.7275], ["S", "1a", 0.8722, 0, 0.2419], ["S", "1b", 0.4016, 0.5, 0.0423], ["S", "1b", 0.8897, 0.5, 0.5353]], "relaxed_in": "r²SCAN+rVV10", "starting_structure": "a calculated one from the Open Quantum Materials Database"}, "values": {"largest_r_pm_per_V": 3.74, "largest_n3r_pm_per_V": 146, "largest_n3r_over_the_permittivity_along_the_field_pm_per_V": 6.91, "of_the_largest_r": {"light_polarised": "at θ = 9° from z and φ = 0° from x", "field": "at θ = 7° from z and φ = 0° from x", "electrons_part_pm_per_V": 0.38, "ions_part_pm_per_V": 3.36, "clamped_permittivity_along_the_field": 21.3, "vibrations_that_give_most": [{"frequency_cm-1": 213, "part_pm_per_V": 2.27, "kinetic_energy": "77% on S and 16% on Sn"}, {"frequency_cm-1": 244, "part_pm_per_V": -2.06, "kinetic_energy": "70% on S and 29% on Ge"}, {"frequency_cm-1": 227, "part_pm_per_V": 1.3, "kinetic_energy": "72% on S and 28% on Ge"}]}, "r_pm_per_V": {"r33": 3.68, "r13": 1.14, "r11": 1.07, "r51": 0.8, "r62": -0.7, "r53": 0.29, "r42": 0.24, "r23": 0.23, "r31": 0.2, "r21": -0.12}, "electrons_parts_pm_per_V": {"r33": 0.41, "r13": 0.35, "r11": -0.99, "r51": 0.34, "r62": -1.27, "r53": -0.09}, "ions_parts_pm_per_V": {"r33": 3.27, "r13": 0.79, "r11": 2.06, "r51": 0.46, "r62": 0.57, "r53": 0.38}, "refractive_indices_for_light_polarised": {"at θ = 75° from z and φ = 180° from x": 3.252, "at θ = 15° from z and φ = 0° from x": 3.396, "along b": 3.429}}, "ground_state": {"method": "r²SCAN+rVV10", "program": "dft", "energy_above_hull_meV_per_atom": 27, "magnetic_order": "none"}, "notes_on_the_results": {"notes": ["The electrons' response keeps r²SCAN's own gap, which is about 1.3 eV on its k-mesh, though a mesh can miss the band edges. The cell is clamped, as above its acoustic resonances, so the part that a piezoelectric strain adds is left out.", "The product n³r is largest for about the same light and field as r.", "The ratio of n³r to the clamped permittivity along the field is largest for about the same light and field as r."]}, "run_times": {"this_property": ["r²SCAN DFPT Raman tensors and χ⁽²⁾ with their ground state (8 atoms, 90 k-points, 715-point k-mesh for the density and further k-points of its own for the field's response): 4.2 min on 16 vCPUs (AMD EPYC).", "r²SCAN+rVV10 finite-difference Γ-point phonons with their ground state (8 atoms, 120 k-points): 3.9 min on 16 vCPUs (Intel Xeon).", "r²SCAN DFPT permittivity and Born charges with their ground state (8 atoms, 120 k-points, 490-point k-mesh for the density and further k-points of its own for the field's response): 66 s on 16 vCPUs (AMD EPYC).", "Together these used 2.5 vCPU-hours."]}}